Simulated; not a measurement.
{"formula": "KPu(PO4)2", "space_group": "C2/m", "property": "magnetic ground state among collinear orders", "method": {"name": "r²SCAN+U (U = 1 eV on Pu)", "program": "dft", "known_error": "Our tests don't give its error for the magnetic order of a compound of Np or Pu, and it can choose the wrong order, or give one to a crystal that really has none."}, "notes": ["The moments are spins alone, and a site's is that within a sphere whose radius is about 0.4 of its atom's shortest bond.", "A label such as O1 counts that element's sites, in the structure's order.", "The values with spin–orbit coupling rest on a further run, with no atom moved and the spins started along c. All the others leave it out. A small change in an actinide's spin doesn't show that the coupling matters little.", "The moments on plutonium are the spins alone, without the orbital moment, which opposes the spin and is usually as large or larger. The real moments on plutonium, and their order, may be quite different, or they may vanish."], "caution": "Some of these results are doubtful; see the notes after them.", "structure": {"cell": {"a": 8.532, "b": 5.494, "c": 8.151, "beta": 93.42}, "sites": [["K", "2a", 0, 0, 0], ["Pu", "2c", 0, 0, 0.5], ["P", "4i", 0.3667, 0, 0.7142], ["O", "4i", 0.2442, 0, 0.5629], ["O", "4i", 0.2999, 0, 0.8773], ["O", "8j", 0.0283, 0.2713, 0.3128]], "relaxed_in": "r²SCAN+U (U = 1 eV on Pu)", "starting_structure": "a calculated one from the Alexandria database"}, "values": {"magnetic_order": "ferromagnetic", "kind_of_order_is_decided_in_this_method": false, "net_moment_μB_per_formula_unit": 3.0, "magnetisation_T": 0.18, "site_moments_μB": {"Pu": 2.83, "O1": -0.03, "O3": -0.03}, "with_spin_orbit": {"sizes_of_spin_moments_μB": {"Pu": 2.65}, "net_spin_moment_μB_per_formula_unit": 2.85}, "without_it_on_the_same_k_points": {"sizes_of_spin_moments_μB": {"Pu": 2.83}, "net_spin_moment_μB_per_formula_unit": 3.0}, "list_of_orders": [{"order": "spins opposed in none of the Pu–Pu pairs at 5.07 Å and all at 8.15 Å", "energy_meV_per_magnetic_atom": 0.0}, {"order": "parallel spins", "energy_meV_per_magnetic_atom": 0}, {"order": "spins opposed in all of the Pu–Pu pairs at 5.07 Å and half at 8.15 Å", "energy_meV_per_magnetic_atom": 1.2}, {"order": "spins opposed in all of the Pu–Pu pairs at 5.07 Å and all at 8.15 Å", "energy_meV_per_magnetic_atom": 1.3}]}, "ground_state": {"method": "r²SCAN+U", "program": "dft", "energy_above_hull_meV_per_atom": 67}, "notes_on_the_results": {"notes": ["By their coarse meshes of k-points, the list's energies can be several meV off.", "The magnetic order is undecided, since the lowest states are too close to rank with confidence. One of them has opposed spins and no net moment, and the values are for another.", "This is the lowest state found from eight collinear starts. The list's distances and energies, per Pu, are from rougher runs with fewer k-points, on the structure relaxed from parallel spins. With the full k-points, and relaxed only where that promised a gain, the best other state lies within 0.1 meV per Pu of it. In the rougher runs, an opposed order at +1.6 meV per Pu has a gap in r²SCAN+U that is 0.18 eV wider than parallel spins'. The list leaves out further states, from +1.3 up.", "The electrons with a U may settle in several states, and this is the lowest that a search found in this cell. A run that starts from free atoms' orbitals, with high parallel spins, ends instead in another insulating state. That lies 6 meV per atom above the lowest state that a search of the orbitals finds, with both on a starting guess that a learned potential had relaxed and DFT hadn't."]}}